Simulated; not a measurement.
{"formula": "WFe2", "space_group": "P6_3/mmc", "property": "electric field gradients and quadrupole couplings", "method": {"name": "r²SCAN", "program": "dft", "known_error": "In our tests on 74 crystals, none a known magnet or with a U, 83 quadrupole couplings lay typically 10% from the measured ones, but small ones can be far off, and in four salts with nearly degenerate d orbitals Fe's Mössbauer splittings were mostly 1.6 to 3 times too large."}, "notes": ["The gradients are for atoms at rest. Vzz is the tensor's principal value of largest size. A site's number counts its element's sites in the structure's order.", "Spin–orbit coupling is left out, which can move the gradients at and beside W. In our tests it moved some heavy elements' by next to nothing, and Bi's in Bi₂Se₃ by over half.", "We haven't compared a gradient at W with measurement, so the known error doesn't cover it.", "The gradients are those of the magnetic state, whose order, uneven filling of the orbitals or slight distortion can give a site a gradient or an asymmetry that the structure's symmetry forbids. Where it makes a site's atoms differ, the largest is given.", "The remaining notes are on the crystal's structure and ground state.", "r²SCAN puts the magnetic metals Cr, Fe and Co too low in energy beside many of their compounds, so one that has been made can seem unstable, most of all where that element is among its competing phases.", "r²SCAN can give a metal moments that are too large, or that the real one lacks, and can choose the wrong order."], "caution": "Some of these results are doubtful; see the notes after them.", "structure": {"cell": {"a": 4.785, "c": 7.806}, "sites": [["W", "4f", "1/3", "2/3", 0.06], ["Fe", "2a", 0, 0, 0], ["Fe", "6h", 0.8301, 0.6602, 0.25]], "relaxed_in": "r²SCAN", "starting_structure": "a calculated one from the Materials Project"}, "values": {"sites": {"W": {"Vzz_1e21_V_per_m2": -1.48, "asymmetry": 0.0}, "Fe1": {"Vzz_1e21_V_per_m2": -4.75, "asymmetry": 0.0, "Vzz_axis": "along c"}, "Fe2": {"Vzz_1e21_V_per_m2": -3.25, "asymmetry": 0.43, "Vzz_axis": "at right angles to c"}}}, "ground_state": {"method": "r²SCAN", "program": "dft", "energy_above_hull_meV_per_atom": 133, "magnetic_order": "ferromagnetic"}, "notes_on_the_results": {"notes": ["By Löwdin's projections, Fe1's d orbitals hold 6.72 electrons, and dxy + dx²−y² − (dxz + dyz)/2 − dz² is −0.12, with z along the axis of Vzz; Fe2's d orbitals hold 6.72 electrons, and dxy + dx²−y² − (dxz + dyz)/2 − dz² is −0.09, with z along the axis of Vzz. These counts move charge from anions to cations, so they compare only between sites with like neighbours, and to about 0.03 electron. A positive imbalance makes Vzz more positive, but uneven p orbitals, which aren't counted, often outweigh it.", "At W, a coarser mesh of k-points may change the gradient by up to a quarter, or by 0.04 × 10²¹ V/m² where it is small."]}, "run_times": {"this_property": ["r²SCAN single point with electric field gradients, 2 runs (12 atoms, spin-polarised): 27 s (847 k-points) and 37 s (1,352 k-points) on 16 vCPUs (AMD EPYC).", "r²SCAN single point (12 atoms, 847 k-points, spin-polarised): 27 s on 16 vCPUs (AMD EPYC).", "Together these used 24 vCPU-minutes."]}}